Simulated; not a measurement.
{"formula": "BaCe2CoS5", "space_group": "I4/mcm", "property": "lattice thermal conductivity", "of": {"temperature_K": 300}, "method": {"name": "the phonons' Boltzmann equation with three-phonon, four-phonon and isotope scattering but none by spins, and wave-like tunnelling between branches, on forces from r²SCAN", "program": "The DFT code, phono3py 4.13 and FourPhonon 1.3, with our own scripts for the force constants", "known_error": "In our test of r²SCAN near 300 K on 7 crystals with such strongly damped phonons, it was typically a factor of 1.4 from the measured value, and mostly too low. None of those was a metal or a magnet, or held hydrogen."}, "notes": ["The conductivity is a mean over directions, for the perfect lattice as it is at 0 K, whether or not that survives to this temperature.", "The force constants were fitted to the forces in 34 randomly displaced supercells, without the long-range forces of Born charges, for which the crystal's gap in r²SCAN is too narrow.", "The strongest bonds set the cubic forces' share, which says little of a loosely held atom.", "The carriers' medians are weighted by the heat that each mode carries, and that of the free path needn't be the product of the other two. These medians follow whichever modes still carry the heat, so more scattering can raise them.", "Branches are counted from the lowest at each wavevector.", "The phonons' mesh has 490 wavevectors, and a listed mode's share of the heat is that of all its equivalent wavevectors together. The modes nearest Γ also stand for the longer waves that the mesh misses, so their shares, and those of the lowest frequencies, depend on the mesh. The four-phonon rates are sampled at random, so the lifetime and share of a mode that is scattered mostly that way can be far off.", "Tunnelling between branches is in the conductivity, and is left out of the shares of the heat and of the medians.", "The heat capacity and the diffusivity too are the vibrations' alone.", "Wavevectors q are in the reciprocal axes of the conventional cell.", "The remaining notes are on the crystal's structure and ground state.", "r²SCAN leaves the 4f electron of trivalent Ce at the Fermi level, which can make an insulator a metal. A partly filled 4f shell has several states in r²SCAN, and a calculation can end in one that is up to 0.1 eV per atom above the lowest.", "Beside the open 4f shell of trivalent Ce, Eu or Yb, the gap in r²SCAN usually opens at the 4f levels, and was 4 to 8 times too narrow in our tests on five oxides.", "r²SCAN can choose the wrong magnetic order, or give one to a crystal that really has none."], "caution": "Some of these results are doubtful; see the notes after them.", "values": {"conductivity_W_per_m_K": 1.1, "conductivity_by_axis_W_per_m_K": {"a": 1.1, "b": 1.1, "c": 1.1}, "isotopically_pure_conductivity_W_per_m_K": 1.1, "conductivity_in_100_nm_grains_W_per_m_K": 0.92, "frequency_below_which_heat_is_carried_in_100_nm_grains_cm-1": {"50%": 47, "90%": 150}, "percent_of_heat_by_the_lowest_three_branches_in_100_nm_grains": 56, "lattice_thermal_diffusivity_mm2_per_s": 0.67, "isochoric_heat_capacity_MJ_per_m3_K": 1.65, "heat_carriers": {"median_free_path_nm": 13, "median_speed_km_per_s": 2.3, "median_lifetime_ps": 5.7, "percent_of_heat_capacity_that_carries_half_the_heat": 0.68}, "frequency_below_which_heat_is_carried_cm-1": {"50%": 39, "90%": 135}, "percent_of_heat_by_frequency_cm-1": {"0 to 20": 14, "20 to 40": 37, "40 to 60": 16, "60 to 80": 5, "80 to 100": 9, "100 to 120": 6, "120 to 140": 3, "140 to 160": 3, "160 to 180": 1, "over 180": 5}, "percent_of_heat_by_branch": {"1": 18, "2": 29, "3": 18, "4": 2, "5": 1, "6": 0, "7 to 54": 32}, "modes_that_carry_the_most_heat": [{"branch": 3, "at": "q = (0, 0, 1/5)", "equivalent_wavevectors": 2, "frequency_cm-1": 23, "speed_km_per_s": 4.6, "lifetime_ps": 40, "percent_of_heat": 5.6}, {"branch": 2, "at": "q = (1/7, 0, 0)", "equivalent_wavevectors": 4, "frequency_cm-1": 17, "speed_km_per_s": 2.7, "lifetime_ps": 40, "percent_of_heat": 5.2}, {"branch": 3, "at": "q = (1/7, 0, 0)", "equivalent_wavevectors": 4, "frequency_cm-1": 26, "speed_km_per_s": 4.1, "lifetime_ps": 14, "percent_of_heat": 4.2}, {"branch": 1, "at": "q = (1/7, 0, 1/5)", "equivalent_wavevectors": 8, "frequency_cm-1": 19, "speed_km_per_s": 2.4, "lifetime_ps": 24, "percent_of_heat": 3.9}, {"branch": 2, "at": "q = (1/7, 0, 1/5)", "equivalent_wavevectors": 8, "frequency_cm-1": 21, "speed_km_per_s": 2.6, "lifetime_ps": 20, "percent_of_heat": 3.9}, {"branch": 2, "at": "q = (1/7, 1/7, 1/5)", "equivalent_wavevectors": 8, "frequency_cm-1": 26, "speed_km_per_s": 2.5, "lifetime_ps": 19, "percent_of_heat": 3.0}, {"branch": 3, "at": "q = (1/7, 1/7, 0)", "equivalent_wavevectors": 4, "frequency_cm-1": 39, "speed_km_per_s": 4.2, "lifetime_ps": 10, "percent_of_heat": 2.7}, {"branch": 3, "at": "q = (1/7, 1/7, 1/5)", "equivalent_wavevectors": 8, "frequency_cm-1": 45, "speed_km_per_s": 4.1, "lifetime_ps": 5.7, "percent_of_heat": 2.4}], "heat_capacity_weighted_anharmonic_linewidth_percent_of_frequency": 4.3, "cubic_forces_at_classical_thermal_displacements_percent_of_harmonic": 19, "four_phonon_percent_of_heat_carrying_phonons_scattering": 16, "tunnelling_percent_of_conductivity": 20}, "structure": {"cell": {"a": 7.897, "c": 13.536}, "sites": [["Ba", "4a", 0, 0, 0.25], ["Ce", "8h", 0.163, 0.663, 0], ["Co", "4b", 0, 0.5, 0.25], ["S", "4c", 0, 0, 0], ["S", "16l", 0.147, 0.647, 0.3639]], "relaxed_in": "r²SCAN", "starting_structure": "a measured one from the Crystallography Open Database"}, "ground_state": {"method": "r²SCAN", "program": "dft", "energy_above_hull_meV_per_atom": 0, "magnetic_order": "antiferromagnetic", "kind_of_order_is_decided_in_this_method": false}, "notes_on_the_results": {"notes": ["Those differ slightly, which adds to the error of any difference between the runs, and can by itself fail a check.", "The forces are those of the antiferromagnetic state that was calculated, at 0 K. Its spins then have less symmetry than the crystal, so the fit averages the force constants over their domains, and misses the harmonic forces by 3.1%. Heat that the spins carry is left out, and so is their scattering of phonons. That scattering would lower the lattice's part, above all where the spins are disordered. In our test at 300 K, MnF₂, MnO and MnTe, and NiO and Fe₂O₃ with a U, came out at 0.7 to 1.4 times their measured conductivities, but Cr₂O₃ at 3.4 times.", "The conductivity would be 22% higher without four-phonon scattering, and unchanged in the relaxation-time approximation.", "Our own correction for the longest sound waves, which phono3py's mesh samples poorly, gives 11% of the conductivity.", "The grains' walls are taken to scatter every phonon. The conductivity in grains includes 0.22 W/(m K) of tunnelling, which was calculated again with the walls' scattering added to the modes' widths.", "Tunnelling isn't calculated again for the mean values without four-phonon scattering and with one isotope of each element, but is held at 0.22 W/(m K).", "By the fitted force constants, the lowest optical mode at Γ is 55 cm⁻¹, moving the atoms mostly perpendicular to c, with 100% of its kinetic energy on Ce; and the lowest mode of the waves that double the cell, at q = (1/2, 0, 1/2), is 50 cm⁻¹, with 47% of its kinetic energy on Ce, 37% on Ba and 11% on S. A mode can be low because its atoms are heavy, so these shares needn't show which atom is held most loosely.", "At 300 K its phonons are strongly damped. Heat then also shifts their frequencies, which is left out, and can change the value by a third or more.", "The fitted force constants give no imaginary phonon.", "Its stability wasn't tested further by a spectrum from frozen waves.", "The remaining notes are on the crystal's structure and ground state.", "The magnetic order is undecided, since the lowest states are too close to rank with confidence.", "In its magnetic order, a distortion shifts atoms by up to 0.02 Å, which is averaged out in the structure that is given."]}, "run_times": {"this_property": ["Drawing of randomly displaced supercells: 2 s on 4 vCPUs (AMD EPYC).", "r²SCAN single point, 19 runs (spin-polarised): from 16 min (180 atoms, 8 k-points) to 57 min (180 atoms, 2×2×2 k-mesh) on 32 vCPUs, summing to 9.1 h.", "r²SCAN single point, 18 runs (spin-polarised): from 10 min (108 atoms, 12 k-points) to 43 min (144 atoms, 16 k-points) on 16 vCPUs (AMD EPYC), summing to 6.9 h.", "r²SCAN single point, with its SCF unconverged (108 atoms, 18 k-points, spin-polarised): 3.5 h on 16 vCPUs (AMD EPYC).", "r²SCAN single point (108 atoms, 18 k-points, spin-polarised): 13 h on 32 vCPUs (Intel Xeon).", "phono3py and FourPhonon, phonon Boltzmann transport with three-phonon scattering and randomly sampled four-phonon processes, after a fit of force constants to given forces (18 atoms, 490 three-phonon q-points): 3.7 min on 16 vCPUs (Intel Xeon).", "Together these used 876 vCPU-hours."]}}